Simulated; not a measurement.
{"formula": "CsUPo2", "space_group": "P6_3/mmc", "property": "Bader charges", "method": {"name": "r²SCAN+rVV10, with Bader's analysis of the density", "program": "our DFT code", "known_error": "In our tests on over 100 crystals, our DFT code's and VASP's mean charges of an element differed by 0.01 e in the median, and by about 0.3 e at most, in perchlorates, where our DFT code's match a calculation with all the electrons."}, "notes": ["A Bader charge is not an oxidation state: in a salt it's usually smaller, and in an alloy it also counts how the atoms share the space.", "Our own script averages the atoms' charges, and gives any maximum of the density on a bond between two like atoms of a non-metal or metalloid to those atoms.", "The values leave out spin–orbit coupling.", "The remaining notes are on the crystal's structure and ground state.", "Nearly all the compounds of Po from which the hull is built are copies of like elements' compounds, so a missing competing phase is likelier than usual.", "A partly filled 5f shell has several states in r²SCAN, and a calculation can end in one that is up to 0.1 eV per atom above the lowest, with another gap and another ranking of the magnetic orders.", "The ground state's moments on uranium are the spins alone, without the orbital moments that spin–orbit coupling brings. The real moments on uranium, and their order, may be quite different, or they may vanish.", "Without spin–orbit coupling, the gap in r²SCAN+rVV10 of a compound of Pb, Bi or Po can be far wider than the real one, as it is in PbTe and Bi₂Te₃.", "With spin–orbit coupling a gap in r²SCAN+rVV10 is usually too narrow, so it needn't be nearer the real one than the gap without.", "r²SCAN+rVV10 can choose the wrong magnetic order, or give one to a crystal that really has none."], "caution": "The crystal's structure or ground state is in some doubt; see the notes after the results.", "structure": {"cell": {"a": 4.734, "c": 18.113}, "sites": [["Cs", "2c", "1/3", "2/3", 0.25], ["U", "2a", 0, 0, 0], ["Po", "4f", "1/3", "2/3", 0.6001]], "relaxed_in": "r²SCAN+rVV10", "starting_structure": "a guess, made by putting other elements into another crystal's structure, with its cell estimated from like compounds, by learned potentials and a fit to DFT's volumes"}, "values": {"mean_charges_e": {"Cs": 0.74, "U": 1.64, "Po": -1.19}, "mean_basin_volumes_Å3": {"Cs": 41.0, "U": 26.2, "Po": 53.6}}, "ground_state": {"method": "r²SCAN+rVV10", "program": "our DFT code", "energy_above_hull_meV_per_atom": 0, "magnetic_order": "ferromagnetic", "kind_of_order_is_decided_in_this_method": false}, "notes_on_the_results": {"notes": ["The remaining notes are on the crystal's structure and ground state.", "The magnetic order is undecided, since the lowest states are too close to rank with confidence.", "The gap depends on the order: in r²SCAN+rVV10 and on the same k-points, another state, with opposed spins and no net moment, has a gap that is 0.07 eV wider.", "The magnetic order is in doubt, since the runs that ranked the orders may have filled the orbitals differently."]}, "run_times": {"this_property": ["Our DFT code, r²SCAN+rVV10 single point with Bader charges (8 atoms, 128 k-points, spin-polarised): 8.9 min on 4 vCPUs (Intel Xeon)."]}}